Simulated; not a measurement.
{"formula": "Ca5Ge2Te2", "space_group": "Cmce", "property": "electric field gradients and quadrupole couplings", "method": {"name": "r²SCAN+rVV10", "program": "dft", "known_error": "In our tests on 74 crystals, 83 quadrupole couplings of various elements lay typically 10% from the measured ones, and within 25% four times in five, though small ones can be far off."}, "notes": ["The gradients are for atoms at rest. Vzz is the tensor's principal value of largest size. A coupling is the size of eQVzz/h, for the isotope's tabulated quadrupole moment Q (Stone, IAEA, INDC(NDS)-0833, 2021). A site's number counts its element's sites in the structure's order.", "Spin–orbit coupling is left out, which can move the gradients at and beside Te. In our tests it moved some heavy elements' by next to nothing, and Bi's in Bi₂Se₃ by over half.", "The remaining notes are on the crystal's structure and ground state.", "The gap in r²SCAN+rVV10 is typically 20 to 30% too narrow, by our tests."], "caution": "Some of these results are doubtful; see the notes after them.", "structure": {"cell": {"a": 15.797, "b": 7.944, "c": 7.959}, "sites": [["Ca", "4a", 0, 0, 0], ["Ca", "16g", 0.1287, 0.1691, 0.3319], ["Ge", "8f", 0, 0.1194, 0.6189], ["Te", "8d", 0.2056, 0, 0]], "relaxed_in": "r²SCAN+rVV10", "starting_structure": "a guess, made by putting other elements into another crystal's structure, and relaxing or resizing it with learned potentials"}, "values": {"sites": {"Ca1": {"Vzz_1e21_V_per_m2": 2.78, "asymmetry": 0.05, "Vzz_axis": "along a (towards a neighbouring Te)", "isotope": "43Ca", "quadrupole_coupling_size_MHz": 2.74, "highest_NQR_line_MHz": 0.588}, "Ca2": {"Vzz_1e21_V_per_m2": 0.61, "asymmetry": 0.53, "Vzz_axis": "towards a neighbouring Te", "isotope": "43Ca", "quadrupole_coupling_size_MHz": 0.599, "highest_NQR_line_MHz": 0.125}, "Ge": {"Vzz_1e21_V_per_m2": 14.8, "asymmetry": 0.01, "isotope": "73Ge", "quadrupole_coupling_size_MHz": 70.3, "highest_NQR_line_MHz": 11.7}, "Te": {"Vzz_1e21_V_per_m2": 4.7, "asymmetry": 0.96}}}, "ground_state": {"method": "r²SCAN+rVV10", "program": "dft", "energy_above_hull_meV_per_atom": 0, "magnetic_order": "none"}, "notes_on_the_results": {"notes": ["Where the asymmetry is near 1, Vzz's sign and axis say little."]}, "run_times": {"this_property": ["r²SCAN+rVV10 single point with electric field gradients (18 atoms, 90 k-points): 23 s on 16 vCPUs (Intel Xeon)."]}}